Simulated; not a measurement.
{"material": "Pmn2₁ WTe₂(001) on P6/mmm LaGa₂(10-12)", "family": "joints between two conductors", "design": {"substrate": "LaGa2", "film": "WTe2", "fit": 1}, "method": "One abrupt interface between two stoichiometric slabs in vacuum, at 0 K, with the film strained to the substrate. Indices are on the axes of each space group's standard setting. Each crystal was relaxed beforehand in r²SCAN+rVV10 in VASP. The learned potential PET-MAD ranked its faces and endings, and with D3 chose the arrangement, and but for magnetic metals and some other magnets set the film's thinning and inner displacements and each slab's far face, which DFT holds as they are. r²SCAN+rVV10 in our DFT code (PAW, 480 eV, dipole correction) relaxed up to 6 Å on each side of the interface, and the same atoms of each slab alone, for up to three pairs of endings. The values are those of the pair with the highest work of separation less the cost of its two cuts, which is the potential's less what the bare slabs gain in DFT.", "check_against_measurements": {"summary": "The works were compared with published values for 30 pairs. The 6 pairs of solid elements, whose values rest on estimated surface energies, were 0.27 J/m² off (root mean square), but the 24 of a metal on a carbide, nitride or boride, mostly measured as liquid drops and then raised by 28% (the median by which the solid metals' calculated surface energies exceed their liquids' measured surface tensions), were 1.3 J/m² too high on average, and their differences hardly beat predicting none (1.15 against 1.26 J/m²). The work functions of 41 faces, nearly all of elements, were 0.31 eV off, and 0.11 eV too low on average. Works between other compounds, and the distance, are unchecked. About a fifth of the library was added after this comparison: most of its magnets, ordered alloys and semimetals, every crystal of over 24 atoms, and those with Pr, Nd or a noble gas.", "properties": {"work of separation": {"bar": "missed, with an error in a change of 1.18 J/m², against a bar of 0.45 and 1.44 for predicting no change", "least_change_taken_as_resolved": "1.45 J/m²"}, "contact potential": {"bar": "missed, with an error in a change of 0.41 eV, against a bar of 0.30 and 0.82 for predicting no change", "least_change_taken_as_resolved": "0.45 eV"}}}, "warnings": ["Nothing tests how far the two crystals would react in time, or whether this interface could be grown. Other faces, endings or oxygen contents can give very different values."], "caution": "Some of these results are doubtful; see the notes after them.", "substrate": {"formula": "LaGa2", "space_group": "P6/mmm", "lattice_lengths_A": [4.283, 4.283, 4.457], "face": "(10-12)", "cells_in_the_ending": 1, "outer_planes_before_relaxing": "La, Ga at 0.6 Å, Ga at 1.3 Å, La at 1.9 Å", "on_the_relaxed_bare_face": "each element's outermost atom lies at a depth of 0.0 Å for La and 0.6 Å for Ga", "bare_work_function_eV": 2.64}, "film": {"formula": "WTe2", "space_group": "Pmn2_1", "lattice_lengths_A": [3.497, 6.279, 14.387], "face": "(001)", "cells_in_the_ending": 1, "outer_planes_before_relaxing": "Te, Te at 0.6 Å, W₂ at 2.1 Å", "on_the_relaxed_bare_face": "each element's outermost atom lies at a depth of 0.0 Å for Te and 2.0 Å for W", "note": "The lattice lengths are the unstrained crystal's, and the bare levels the strained film's.", "bare_work_function_eV": 4.73}, "fit": "5 cells of WTe₂(001) on 3 of LaGa₂(10-12), with [210] along [4-2-2-3], in 111.2 Å² and 123 atoms; the film is strained by +3.0% and −1.7% in the plane and −0.8% along its normal", "values": {"work_of_separation_J_per_m2": 1.05, "shortest_distance_across_A": 2.99, "contact_potential_eV": 2.1}, "standard_errors": {}, "definitions": {"work_of_separation_J_per_m2": "The energy to part the interface into two relaxed slabs, with the film still strained.", "shortest_distance_across_A": "The shortest distance between an atom of the substrate and one of the film.", "contact_potential_eV": "The film's work function less the substrate's, on the bare faces that join."}, "search": ["the learned potential PET-MAD, with D3's dispersion, relaxed 32 placings of 2 pairs of endings, and has a work of separation of 1.20 J/m² for this one", "LaGa₂ ends, before relaxing and in one cell of its face, in La, Ga at 0.6 Å, Ga at 1.3 Å, La at 1.9 Å", "WTe₂ ends, before relaxing and in one cell of its face, in Te, Te at 0.6 Å, W₂ at 2.1 Å"], "other_endings": ["in the same DFT with LaGa₂ ending in Ga, Ga at 0.6 Å, La at 1.3 Å, Ga at 1.9 Å, which ranks 0.27 J/m² behind: contact potential +0.70 eV and work of separation 0.79 J/m², with a bare work function of 4.03 eV for LaGa₂ and Te–Ga nearest across (its joined cell's furthest atom, of Ga, moved 0.82 Å)"], "bonding": "shortest distance across 2.99 Å (Te–La, the film's atom first); contacts within 1.17 times their covalent radii and 0.7 Å of both atoms' shortest: Te–La 10.8 per nm² at 2.99–3.79 Å", "structure": {"cell_A": [[4.283, 8.654, 0.0], [-8.566, 8.654, 0.0], [0.0, 0.0, 38.4]], "symbols": "Ga Ga La Ga Ga La Ga Ga La Ga Ga La Ga Ga La Ga Ga La Ga Ga La Ga Ga La Ga Ga La Ga Ga La Ga Ga La Ga Ga La Ga Ga La Ga Ga La Ga Ga La Ga Ga La Ga Ga La Ga Ga La Ga Ga La Ga Ga La Ga Ga La Te Te W W Te Te Te Te W W Te Te Te Te W W Te Te Te Te W W Te Te Te Te W W Te Te Te Te W W Te Te Te Te W W Te Te Te Te W W Te Te Te Te W W Te Te Te Te W W Te Te", "substrate_atoms": 63, "positions_from_the_learned_potential_A": [[-2.15, 8.52, 6.67], [-4.29, 9.7, 7.21], [-4.29, 6.6, 7.38], [-0.0, 12.04, 8.22], [-2.15, 13.16, 8.81], [-2.14, 10.07, 9.42], [-6.43, 6.85, 9.7], [-4.29, 16.46, 10.56], [-4.28, 4.63, 11.26], [-0.0, 9.98, 11.84], [-2.14, 11.04, 12.47], [-6.42, 7.77, 13.11], [-2.14, 13.27, 13.67], [-4.28, 14.14, 14.58], [-0.02, 10.99, 14.88], [-4.28, 7.81, 15.52], [-2.15, 8.74, 16.44], [-2.19, 14.27, 17.07], [-2.14, 11.1, 17.27], [-4.3, 12.22, 17.94], [-4.36, 9.02, 18.69], [-6.43, 8.52, 6.67], [-0.0, 1.04, 7.21], [-4.29, 15.25, 7.38], [-4.29, 12.04, 8.22], [2.14, 4.51, 8.81], [-6.42, 10.07, 9.42], [2.14, 6.85, 9.7], [-0.0, 7.81, 10.56], [-4.28, 13.29, 11.26], [-4.28, 9.98, 11.84], [-6.42, 11.04, 12.47], [2.14, 7.77, 13.11], [2.14, 4.61, 13.67], [0.0, 5.48, 14.62], [-4.26, 10.97, 14.89], [-4.27, 16.45, 15.48], [-6.43, 8.75, 16.35], [2.2, 5.64, 17.02], [-6.41, 11.09, 17.24], [0.03, 3.67, 17.71], [-0.2, 0.55, 18.44], [2.14, 8.52, 6.67], [-0.0, 9.7, 7.21], [-0.0, 6.6, 7.38], [-0.0, 3.38, 8.22], [-2.15, 4.51, 8.81], [2.14, 10.07, 9.42], [-2.14, 6.85, 9.7], [-4.29, 7.81, 10.56], [0.0, 4.63, 11.26], [-0.0, 1.32, 11.84], [-2.14, 2.38, 12.47], [-2.14, 7.77, 13.11], [-2.15, 4.61, 13.68], [-4.3, 5.49, 14.62], [0.04, 2.33, 14.84], [-0.03, 7.79, 15.5], [2.13, 8.79, 16.17], [-2.13, 5.67, 17.02], [-2.16, 2.52, 17.14], [0.02, 12.33, 17.87], [0.2, 9.05, 18.5], [-3.98, 5.32, 31.73], [-3.1, 14.85, 31.12], [-4.99, 6.91, 29.77], [-2.45, 5.82, 29.55], [-1.77, 13.45, 28.22], [-3.45, 7.41, 27.59], [-5.96, 6.6, 24.67], [-2.55, 5.77, 24.11], [-4.91, 5.03, 22.69], [-3.21, 14.72, 22.48], [-3.78, 7.02, 21.12], [-2.17, 13.21, 20.49], [1.16, 10.51, 31.73], [-2.24, 11.38, 31.12], [0.15, 12.1, 29.77], [-1.59, 2.35, 29.55], [-0.91, 9.99, 28.22], [-2.6, 3.95, 27.59], [-0.81, 11.84, 24.68], [-1.61, 2.35, 23.84], [0.17, 10.42, 22.61], [-2.47, 11.56, 22.58], [-3.1, 3.72, 21.0], [-1.69, 9.73, 20.77], [2.01, 7.05, 31.73], [-1.38, 7.92, 31.12], [1.01, 8.64, 29.77], [3.55, 7.55, 29.55], [-0.06, 6.53, 28.22], [2.54, 9.14, 27.59], [0.18, 8.39, 24.45], [3.48, 7.45, 24.03], [1.15, 6.61, 22.57], [-1.43, 7.63, 22.46], [2.09, 8.84, 21.15], [-0.42, 6.29, 20.25], [-5.7, 12.24, 31.73], [-0.53, 4.46, 31.12], [1.87, 5.18, 29.77], [-4.16, 12.74, 29.55], [0.8, 3.07, 28.22], [-5.17, 14.33, 27.59], [0.76, 4.94, 24.64], [-4.34, 12.8, 24.14], [-6.69, 12.26, 22.62], [-0.76, 4.62, 22.39], [-5.54, 14.1, 20.92], [0.3, 2.83, 20.62], [-4.84, 8.78, 31.73], [0.33, 1.0, 31.12], [-5.84, 10.37, 29.77], [-3.31, 9.28, 29.55], [-6.91, 8.26, 28.22], [-4.31, 10.87, 27.59], [-6.74, 10.16, 24.46], [-3.27, 9.19, 23.97], [-5.66, 8.36, 22.68], [0.29, 0.74, 22.42], [-4.83, 10.73, 21.32], [-7.08, 7.85, 20.5]], "relaxed_positions_A": [[-2.15, 8.52, 6.67], [-4.29, 9.7, 7.21], [-4.29, 6.6, 7.38], [-0.0, 12.04, 8.22], [-2.15, 13.16, 8.81], [-2.14, 10.07, 9.42], [-6.43, 6.85, 9.7], [-4.29, 16.46, 10.56], [-4.28, 4.63, 11.26], [0.0, 9.98, 11.84], [-2.14, 11.04, 12.47], [-6.42, 7.77, 13.11], [-2.14, 13.19, 13.75], [-4.28, 14.14, 14.51], [-0.03, 10.9, 14.93], [-4.3, 7.69, 15.65], [-2.16, 8.66, 16.46], [-2.18, 14.12, 17.13], [-2.13, 10.96, 17.35], [-4.29, 12.08, 17.98], [-4.34, 8.88, 18.82], [-6.43, 8.52, 6.67], [-0.0, 1.04, 7.21], [-4.29, 15.25, 7.38], [-4.29, 12.04, 8.22], [2.14, 4.51, 8.81], [-6.42, 10.07, 9.42], [2.14, 6.85, 9.7], [-0.0, 7.81, 10.56], [-4.28, 13.29, 11.26], [-4.28, 9.98, 11.84], [-6.42, 11.04, 12.47], [2.14, 7.77, 13.11], [2.14, 4.53, 13.76], [0.01, 5.46, 14.57], [-4.28, 10.9, 14.95], [-4.27, 16.3, 15.68], [-6.43, 8.73, 16.29], [2.2, 5.52, 17.18], [-6.42, 10.9, 17.45], [0.01, 3.52, 17.77], [-0.23, 0.41, 18.58], [2.14, 8.52, 6.67], [-0.0, 9.7, 7.21], [-0.0, 6.6, 7.38], [-0.0, 3.38, 8.22], [-2.15, 4.51, 8.81], [2.14, 10.07, 9.42], [-2.14, 6.85, 9.7], [-4.29, 7.81, 10.56], [0.0, 4.63, 11.26], [0.0, 1.32, 11.84], [-2.14, 2.38, 12.47], [-2.14, 7.77, 13.11], [-2.14, 4.54, 13.74], [-4.29, 5.47, 14.58], [0.02, 2.22, 14.91], [-0.02, 7.69, 15.58], [2.13, 8.71, 16.24], [-2.14, 5.55, 17.1], [-2.18, 2.37, 17.26], [0.01, 12.2, 17.94], [0.16, 8.89, 18.62], [-3.52, 5.32, 31.95], [-2.64, 14.85, 31.34], [-4.53, 6.91, 29.98], [-1.99, 5.82, 29.77], [-1.31, 13.46, 28.43], [-2.99, 7.41, 27.81], [-5.92, 6.53, 24.83], [-2.51, 5.65, 24.26], [-4.92, 4.95, 22.85], [-3.15, 14.65, 22.62], [-3.74, 6.92, 21.28], [-2.16, 13.1, 20.63], [1.62, 10.51, 31.95], [-1.78, 11.39, 31.34], [0.61, 12.1, 29.98], [-1.13, 2.36, 29.77], [-0.45, 9.99, 28.43], [-2.14, 3.95, 27.81], [-0.78, 11.76, 24.85], [-1.57, 2.22, 24.01], [0.17, 10.33, 22.8], [-2.44, 11.48, 22.72], [-3.05, 3.63, 21.22], [-1.64, 9.66, 20.93], [2.47, 7.05, 31.95], [-0.92, 7.92, 31.34], [1.47, 8.64, 29.98], [4.01, 7.55, 29.77], [0.4, 6.53, 28.43], [3.0, 9.14, 27.81], [0.2, 8.31, 24.65], [3.47, 7.33, 24.15], [1.13, 6.54, 22.73], [-1.38, 7.55, 22.62], [2.08, 8.75, 21.29], [-0.42, 6.15, 20.42], [-5.24, 12.24, 31.95], [-0.07, 4.46, 31.34], [2.32, 5.18, 29.98], [-3.7, 12.74, 29.77], [1.26, 3.07, 28.43], [-4.71, 14.33, 27.81], [0.82, 4.85, 24.81], [-4.34, 12.67, 24.26], [-6.72, 12.07, 22.78], [-0.68, 4.48, 22.56], [-5.54, 13.99, 21.13], [0.31, 2.7, 20.75], [-4.38, 8.78, 31.95], [0.79, 1.0, 31.34], [-5.38, 10.37, 29.98], [-2.85, 9.28, 29.77], [-6.45, 8.26, 28.43], [-3.85, 10.87, 27.81], [-6.74, 10.0, 24.62], [-3.25, 9.1, 24.11], [-5.65, 8.25, 22.81], [0.3, 0.6, 22.55], [-4.81, 10.62, 21.44], [-7.05, 7.72, 20.61]], "largest_force_eV_per_A": 0.057}, "notes_on_the_results": {"warnings": ["WTe₂ has few states at its Fermi level, which its faces, strain or doping can therefore move, and it's calculated without spin–orbit coupling."]}, "run_times": ["structure search with the learned potential PET-MAD and D3 (123 atoms): 177 s on 16 vCPUs (AMD EPYC).", "r²SCAN+rVV10 relaxation of a slab in our DFT code, 5 runs (60 to 123 atoms): 164 to 1,046 s each on 16 vCPUs (Intel Xeon).", "r²SCAN+rVV10 single point of a slab in our DFT code, 2 runs (123 atoms): 476 to 620 s each on 60 vCPUs (Intel Xeon).", "r²SCAN+rVV10 single point of a slab in our DFT code, 3 runs (60 to 63 atoms): 284 to 366 s each on 16 vCPUs (Intel Xeon)."]}